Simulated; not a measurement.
{"formula": "Ca3Ru2Zn9", "space_group": "Immm", "property": "Bader charges", "method": {"name": "r²SCAN, with Bader's analysis of the density", "program": "our DFT code", "known_error": "In our tests on over 100 crystals, our DFT code's and VASP's mean charges of an element differed by 0.01 e in the median, and by about 0.3 e at most, in perchlorates, where our DFT code's match a calculation with all the electrons."}, "notes": ["Sites are numbered by element in the order of the structure's list, and are given only where an element's atoms differ by 0.05 e or more.", "A Bader charge is not an oxidation state: in a salt it's usually smaller, and in an alloy it also counts how the atoms share the space.", "Our own script averages the atoms' charges, and gives any maximum of the density on a bond between two like atoms of a non-metal or metalloid to those atoms.", "Electrons between the atoms, as in an electride, count as an atom's unless the density has a maximum there."], "values": {"mean_charges_e": {"Ca": 1.37, "Ru": -0.82, "Zn": -0.27}, "charges_of_unlike_sites_e": {"Zn1": -0.06, "Zn2": -0.23, "Zn3": -0.37}, "mean_basin_volumes_Å3": {"Ca": 13.7, "Ru": 21.0, "Zn": 18.6}}, "structure": {"cell": {"a": 4.262, "b": 9.241, "c": 12.724}, "sites": [["Ca", "2a", 0, 0, 0], ["Ca", "4i", 0, 0, 0.3018], ["Ru", "4h", 0, 0.1781, 0.5], ["Zn", "2d", 0.5, 0, 0.5], ["Zn", "8l", 0, 0.2789, 0.117], ["Zn", "8l", 0, 0.3557, 0.3443]], "relaxed_in": "r²SCAN", "starting_structure": "a calculated one from the Alexandria database"}, "ground_state": {"method": "r²SCAN", "program": "our DFT code", "energy_above_hull_meV_per_atom": 28, "magnetic_order": "none"}, "run_times": {"this_property": ["Our DFT code, r²SCAN single point with Bader charges (14 atoms, 400 k-points): 20 s on 16 vCPUs (AMD EPYC)."]}}